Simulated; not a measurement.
{"material": "amorphous SiO₂/largely crystalline HfO₂ with an oxide layer of 50% Eu and 50% Rb", "family": "dipole layers between amorphous silica and largely crystalline hafnia", "design": {"dopant": "Eu", "codopant": "Rb", "share": 50}, "added_cations_1e14_per_cm2": {"Eu": 3.63, "Rb": 3.63}, "method": "Learned potentials made this structure. NEP89 quenched the two films, and PET-MAD relaxed them, and then, with every mass set to 25 u, melted the middle of the stack at 5000 K, held it at 3200 K for 4.5 ps, cooled it to 1400 K in 9 ps and then to 100 K, and relaxed it. r²SCAN in VASP at 420 eV (PAW, Γ point, dipole correction) then relaxed it for up to 12 steps, towards 0.12 eV/Å. Atoms tagged 0 stayed where the potentials put them, and those tagged 2 moved as one body. A threshold shift is the vacuum step of a blank, which is the same stack with a layer of HfO₂, less this stack's. The learned potential is poor for open 4f shells, so it melted Y in place of Eu, and only the DFT relaxation tells the two apart. There Eu is trivalent, with its 4f electrons held in the core, so their levels are left out of the gap. Our DFT code has no PAW file of Eu, Gd or Yb with 4f in the core, so VASP calculated these cells. The undoped ones are our DFT code's.", "check_against_measurements": "This method missed its check: for six elements, differences between mean shifts were 0.32 V off, where 0.25 was allowed and predicting no change gives 0.44. That supports a large change's direction, and not its size. The other quantities are unchecked. No measured shift was compared for Eu. No measured shift was compared for Rb.", "limits": "There is no silicon channel, gate metal or fixed charge, and the layer was put at the interface by hand. The potentials have no explicit long-range electrostatics. PET-MAD's energies favour large dipoles more than r²SCAN's do, so it probably exaggerates differences between layers. The slab's free faces can set its gap. The melt's height is fixed by an assumed volume for each oxide, which the added thickness mostly repeats.", "note": "This is one small glass. Its step scatters from glass to glass by 0.6 to 1.2 V, depending on the layer, so only the mean of many is a prediction. A state's shares are of its weight inside VASP's PAW spheres, and another division would give other shares.", "zero_of_the_shifts": "The blank only adds HfO₂ to HfO₂, which should shift nothing, yet its vacuum step lies 0.26 ± 0.05 V from that of the stack with no layer, for an unknown cause. So the zero of these shifts is unsure by about that much, and those from the blank were mostly more negative than the measured ones.", "threshold_shift_of_all_cells_V": {"mean": -1.35, "standard_error": 0.097, "cells": 124, "mean_from_the_stack_with_no_layer": -1.085}, "r2SCAN": {"vacuum_step_hafnia_less_silica_eV": -0.184, "slab_gap_eV": 4.146, "highest_filled_state_shares": {"O": 0.88, "Si": 0.0, "Hf": 0.08, "Eu": 0.03, "Rb": 0.0}, "lowest_empty_state_shares": {"O": 0.51, "Si": 0.32, "Hf": 0.02, "Eu": 0.11, "Rb": 0.04}, "threshold_shift_V": -1.404, "largest_force_left_eV_per_angstrom": 0.167, "dopants": {"Eu": {"effective_coordination_number": 5.24, "oxygen_bond_angstrom": 2.29, "share_of_its_oxygens_on_Si": 0.47, "share_of_its_oxygens_on_Hf": 0.65}, "Rb": {"effective_coordination_number": 6.41, "oxygen_bond_angstrom": 3.01, "share_of_its_oxygens_on_Si": 0.67, "share_of_its_oxygens_on_Hf": 0.41}}, "Si_O_Si_bridges": 43, "oxygens_on_one_Si": 10, "O_O_bonds": 0}, "structure_from_the_learned_potentials": {"cell_angstrom": [10.5, 10.5, 29.0], "elements": "O Si O O Si O O O O O O O Si Si O O Si Si O O Si O O O O O O Si Si O Si Si O Si Si Si O Si O O O Si Si O O O O O Si Si O O Si Si O O O O O O Si O O O O Si O O O O Si O O O O Hf O O Hf O O O O O O O Hf O O O O O O Hf O O O O Hf O O O Hf Hf O O Hf Hf O O O O O O O O Hf O Hf O Hf Hf O Hf O Hf O Hf O Hf Hf O Hf O O Hf O Hf Hf O O Hf O Hf Eu O Rb O Eu O Rb O O Rb O Eu Eu O Rb O", "tags": "1110101000100111000001001001111110110001010111110001001000010100101100101222221122111122212121221122121111222111111212221222212121112121222112111111111111111111", "positions_angstrom": [[2.659, 5.459, 10.226], [0.855, 8.315, 10.992], [10.033, 2.185, 11.078], [10.174, 3.996, 5.17], [5.754, 3.09, 10.939], [6.128, 1.006, 5.647], [5.629, 1.627, 10.167], [4.032, 7.667, 8.271], [0.287, 7.834, 7.485], [8.171, 8.088, 7.835], [6.413, 9.626, 13.894], [9.475, 1.37, 5.561], [5.433, 10.312, 6.542], [3.257, 4.148, 9.476], [10.137, 8.456, 9.826], [8.008, 0.891, 12.268], [9.619, 8.668, 8.235], [2.504, 10.096, 6.803], [2.319, 4.42, 5.548], [2.261, 8.677, 6.001], [0.765, 8.012, 5.941], [6.823, 7.11, 9.854], [1.303, 0.606, 6.43], [10.314, 9.224, 5.33], [7.267, 9.103, 11.452], [5.412, 8.695, 6.224], [7.575, 3.194, 5.471], [2.048, 5.557, 11.739], [3.464, 9.33, 16.162], [4.797, 4.003, 10.001], [6.049, 8.146, 10.886], [8.419, 1.832, 11.011], [10.254, 4.289, 9.757], [4.936, 7.294, 6.967], [4.385, 4.349, 13.583], [0.66, 3.316, 10.678], [6.409, 2.52, 7.774], [6.594, 1.3, 8.835], [6.242, 6.45, 7.414], [2.097, 2.986, 9.898], [8.523, 5.543, 8.393], [7.645, 9.872, 12.856], [10.264, 0.127, 6.214], [8.06, 1.183, 9.544], [1.082, 4.219, 11.967], [6.15, 6.086, 17.88], [5.17, 3.377, 12.421], [5.455, 7.317, 12.096], [9.132, 2.937, 5.878], [0.816, 5.0, 5.802], [6.099, 10.469, 8.025], [2.34, 8.27, 10.327], [6.217, 2.586, 6.149], [9.75, 4.507, 8.267], [0.964, 6.802, 11.78], [9.269, 3.171, 7.482], [0.504, 5.069, 7.4], [4.152, 6.164, 6.09], [0.719, 6.55, 5.237], [4.83, 9.071, 10.188], [3.755, 4.588, 6.321], [3.265, 5.451, 12.832], [2.544, 9.824, 8.395], [3.454, 4.271, 7.884], [8.884, 9.397, 13.82], [7.463, 6.754, 8.407], [3.568, 3.387, 14.498], [7.423, 3.199, 11.074], [3.888, 0.28, 6.401], [4.923, 3.544, 5.822], [3.459, 8.763, 9.309], [9.679, 10.195, 7.677], [6.578, 4.092, 19.706], [2.584, 2.422, 21.81], [10.358, 2.414, 22.005], [3.988, 7.664, 22.3], [2.616, 0.666, 23.761], [7.868, 0.666, 23.762], [7.674, 6.035, 19.619], [3.262, 9.164, 17.821], [10.352, 5.911, 22.01], [7.862, 4.165, 23.776], [9.083, 4.273, 20.146], [6.642, 0.945, 19.26], [7.569, 1.059, 16.035], [0.847, 6.083, 18.484], [9.235, 4.161, 22.301], [2.612, 4.163, 23.771], [0.178, 0.659, 23.82], [1.394, 3.851, 19.538], [2.576, 5.908, 21.813], [6.244, 7.667, 19.822], [7.826, 5.909, 21.815], [5.062, 4.32, 18.422], [7.835, 2.425, 21.815], [10.359, 9.409, 22.002], [6.178, 3.563, 16.938], [8.658, 9.343, 18.115], [1.326, 2.414, 23.393], [7.865, 7.662, 23.766], [3.731, 0.612, 20.235], [5.424, 7.669, 23.83], [4.893, 7.707, 18.244], [10.176, 0.186, 18.427], [9.208, 2.294, 18.179], [3.661, 5.837, 18.116], [3.988, 4.165, 22.3], [6.577, 2.417, 23.398], [5.105, 9.413, 22.009], [8.37, 3.982, 15.151], [9.04, 0.611, 20.182], [0.21, 3.632, 16.595], [8.764, 7.622, 20.18], [3.824, 4.217, 20.189], [0.65, 9.146, 19.244], [0.174, 7.662, 23.825], [7.234, 5.198, 16.16], [5.428, 0.665, 23.823], [9.24, 7.66, 22.298], [5.421, 4.165, 23.829], [7.894, 2.423, 19.723], [3.994, 0.667, 22.297], [2.613, 7.662, 23.768], [6.572, 5.914, 23.401], [5.109, 2.418, 22.008], [10.277, 4.378, 18.343], [5.102, 5.917, 22.014], [2.46, 9.567, 19.652], [2.583, 9.412, 21.812], [2.367, 5.761, 19.651], [7.419, 9.378, 19.616], [6.121, 9.281, 17.801], [1.325, 9.409, 23.393], [1.552, 0.999, 18.855], [7.835, 9.412, 21.813], [2.774, 2.356, 19.685], [0.171, 4.161, 23.827], [9.245, 0.661, 22.295], [6.575, 9.414, 23.395], [2.169, 9.372, 15.214], [10.109, 0.147, 16.395], [1.321, 5.909, 23.397], [3.474, 7.698, 19.991], [9.282, 2.296, 15.816], [5.735, 1.21, 17.202], [4.34, 0.161, 15.931], [1.989, 5.845, 15.713], [4.333, 7.924, 16.008], [7.973, 9.403, 16.01], [8.565, 5.434, 17.795], [2.215, 1.957, 16.083], [0.759, 9.44, 12.104], [10.361, 1.758, 14.3], [4.185, 0.758, 13.17], [7.376, 7.112, 15.42], [0.387, 10.213, 14.124], [5.6, 7.495, 14.216], [4.044, 2.56, 18.148], [8.736, 5.343, 12.617], [5.51, 5.265, 14.371]]}, "structure_after_r2SCAN": {"cell_angstrom": [10.5, 10.5, 29.0], "elements": "O Si O O Si O O O O O O O Si Si O O Si Si O O Si O O O O O O Si Si O Si Si O Si Si Si O Si O O O Si Si O O O O O Si Si O O Si Si O O O O O O Si O O O O Si O O O O Si O O O O Hf O O Hf O O O O O O O Hf O O O O O O Hf O O O O Hf O O O Hf Hf O O Hf Hf O O O O O O O O Hf O Hf O Hf Hf O Hf O Hf O Hf O Hf Hf O Hf O O Hf O Hf Hf O O Hf O Hf Eu O Rb O Eu O Rb O O Rb O Eu Eu O Rb O", "tags": "1110101000100111000001001001111110110001010111110001001000010100101100101222221122111122212121221122121111222111111212221222212121112121222112111111111111111111", "positions_angstrom": [[2.556, 5.442, 10.188], [0.765, 8.31, 10.96], [10.0, 2.124, 11.059], [10.174, 3.996, 5.17], [5.716, 3.105, 10.927], [6.128, 1.006, 5.647], [5.611, 1.633, 10.153], [4.032, 7.667, 8.271], [0.287, 7.834, 7.485], [8.171, 8.088, 7.835], [5.947, 9.675, 13.533], [9.475, 1.37, 5.561], [5.433, 10.312, 6.542], [3.208, 4.137, 9.468], [10.058, 8.417, 9.809], [7.854, 0.849, 12.159], [9.619, 8.668, 8.235], [2.504, 10.096, 6.803], [2.319, 4.42, 5.548], [2.261, 8.677, 6.001], [0.765, 8.012, 5.941], [6.78, 7.049, 9.822], [1.303, 0.606, 6.43], [10.314, 9.224, 5.33], [7.117, 9.097, 11.237], [5.412, 8.695, 6.224], [7.575, 3.194, 5.471], [1.898, 5.551, 11.683], [2.692, 9.316, 15.88], [4.746, 4.0, 9.984], [5.931, 8.084, 10.774], [8.37, 1.843, 10.991], [10.225, 4.254, 9.752], [4.936, 7.294, 6.967], [4.116, 4.267, 13.487], [0.608, 3.268, 10.673], [6.409, 2.52, 7.774], [6.594, 1.3, 8.835], [6.242, 6.45, 7.414], [2.066, 2.956, 9.904], [8.523, 5.543, 8.393], [7.298, 9.862, 12.655], [10.264, 0.127, 6.214], [8.064, 1.205, 9.506], [0.994, 4.19, 11.952], [5.359, 6.131, 17.589], [5.102, 3.432, 12.383], [5.342, 7.169, 11.913], [9.132, 2.937, 5.878], [0.816, 5.0, 5.802], [6.099, 10.469, 8.025], [2.251, 8.23, 10.292], [6.217, 2.586, 6.149], [9.75, 4.507, 8.267], [0.832, 6.798, 11.731], [9.269, 3.171, 7.482], [0.504, 5.069, 7.4], [4.152, 6.164, 6.09], [0.719, 6.55, 5.237], [4.726, 9.073, 10.172], [3.755, 4.588, 6.321], [3.093, 5.475, 12.792], [2.544, 9.824, 8.395], [3.454, 4.271, 7.884], [8.448, 9.259, 13.639], [7.463, 6.754, 8.407], [3.296, 3.161, 14.209], [7.386, 3.216, 11.045], [3.888, 0.28, 6.401], [4.923, 3.544, 5.822], [3.384, 8.728, 9.296], [9.679, 10.195, 7.677], [5.739, 4.168, 19.421], [1.701, 2.488, 21.447], [9.475, 2.48, 21.642], [3.105, 7.729, 21.937], [1.733, 0.731, 23.398], [6.985, 0.732, 23.399], [6.836, 6.106, 19.309], [2.578, 9.285, 17.541], [9.469, 5.976, 21.646], [6.979, 4.23, 23.413], [8.242, 4.312, 19.818], [5.828, 1.007, 18.881], [6.845, 1.149, 15.66], [0.045, 6.157, 18.171], [8.352, 4.227, 21.938], [1.729, 4.228, 23.408], [-0.706, 0.725, 23.457], [0.592, 3.927, 19.224], [1.692, 5.974, 21.45], [5.414, 7.746, 19.502], [6.942, 5.974, 21.452], [4.27, 4.38, 18.103], [6.952, 2.49, 21.452], [9.476, 9.474, 21.638], [5.517, 3.6, 16.733], [7.926, 9.451, 17.855], [0.443, 2.479, 23.03], [6.982, 7.727, 23.403], [2.9, 0.7, 19.89], [4.54, 7.734, 23.467], [4.103, 7.745, 17.946], [9.395, 0.32, 18.155], [8.402, 2.398, 17.857], [2.866, 5.9, 17.781], [3.105, 4.231, 21.937], [5.694, 2.482, 23.034], [4.221, 9.479, 21.646], [7.677, 4.086, 14.882], [8.199, 0.717, 19.845], [-0.523, 3.735, 16.33], [7.92, 7.688, 19.832], [3.01, 4.281, 19.833], [-0.135, 9.265, 18.926], [-0.71, 7.728, 23.462], [6.539, 5.249, 15.931], [4.545, 0.731, 23.46], [8.357, 7.725, 21.934], [4.538, 4.23, 23.466], [7.038, 2.507, 19.368], [3.111, 0.732, 21.934], [1.73, 7.727, 23.405], [5.689, 5.98, 23.038], [4.226, 2.483, 21.644], [9.487, 4.448, 18.07], [4.218, 5.982, 21.651], [1.67, 9.646, 19.315], [1.699, 9.478, 21.449], [1.567, 5.828, 19.309], [6.601, 9.453, 19.268], [5.383, 9.294, 17.445], [0.442, 9.475, 23.03], [0.763, 1.104, 18.486], [6.951, 9.478, 21.45], [1.97, 2.436, 19.33], [-0.712, 4.226, 23.464], [8.362, 0.727, 21.932], [5.692, 9.479, 23.032], [1.298, 9.225, 15.115], [9.384, 0.319, 16.132], [0.438, 5.974, 23.034], [2.644, 7.76, 19.65], [8.557, 2.4, 15.55], [4.934, 1.281, 16.771], [3.539, 0.107, 15.436], [1.072, 6.168, 15.479], [3.542, 7.899, 15.755], [7.324, 9.45, 15.759], [7.811, 5.537, 17.552], [1.502, 2.132, 15.715], [0.644, 9.489, 12.004], [9.68, 1.946, 14.044], [3.717, 0.76, 12.685], [6.725, 7.181, 15.205], [-0.18, 10.367, 13.914], [4.947, 7.535, 14.008], [3.228, 2.656, 17.777], [8.263, 5.624, 12.522], [5.051, 5.262, 14.373]]}, "run_times": ["melt and quench of 2 cells with the learned potential PET-MAD, 64 runs (160 atoms): 1,997 to 6,272 s each on 4 vCPUs (AMD EPYC, Intel Xeon).", "r²SCAN relaxation in VASP, 124 runs (160 atoms): 859 to 5,820 s each on 16 vCPUs (AMD EPYC, Intel Xeon).", "HSE06 single point in VASP, 4 runs (160 atoms): 1,174 to 1,704 s each on 16 vCPUs (AMD EPYC).", "r²SCAN relaxation in VASP, with no result as it passed its time limit: 24,004 s on 16 vCPUs (AMD EPYC)."]}